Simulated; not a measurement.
{"formula": "LiSi2N3", "space_group": "Cmc2_1", "property": "Raman spectrum", "method": {"name": "harmonic modes at Γ, from force constants, Born charges and Raman tensors by perturbation theory in r²SCAN, with Placzek's formula for a powder's areas at 532 nm and 300 K, off resonance", "program": "The DFT code, with our own scripts for the modes, their symmetries and their areas", "known_error": "In our tests on 40 insulators, half of 110 measured Raman lines were met within 1.4%, and nine in ten within 7%; the line of largest area was the one that is measured strongest in 8 of 10 crystals (whose spectra we took from memory), and no efficiency was set against a measured one."}, "notes": ["Strongest means of largest area. Widths aren't calculated, and a narrow line may stand taller.", "Only a few kinds of bond are examined in naming a mode's motion, so it may also stretch others.", "Stability away from Γ wasn't calculated.", "The remaining notes are on the crystal's structure and ground state.", "The gap in r²SCAN is typically 20 to 30% too narrow, by our tests."], "structure": {"cell": {"a": 9.206, "b": 5.286, "c": 4.778}, "sites": [["Li", "4a", 0, 0.159, 0], ["Si", "8b", 0.1658, 0.3366, 0.4875], ["N", "4a", 0, 0.2255, 0.5666], ["N", "8b", 0.1981, 0.3606, 0.126]], "relaxed_in": "r²SCAN", "starting_structure": "a calculated one from the Materials Project"}, "values": {"lines_allowed_by_symmetry": 33, "strongest_line_cm-1": 355, "strongest_line_percent_of_area": 47, "strongest_line_efficiency_1e-9_per_cm_per_sr": 65, "total_efficiency_1e-9_per_cm_per_sr": 140, "lines": [{"frequency_cm-1": 269, "symmetry": "A1", "area_percent_of_strongest": 5, "kinetic_energy_and_motion": "Si 48%, N 45%"}, {"frequency_cm-1": 291, "symmetry": "A2", "area_percent_of_strongest": "<1", "kinetic_energy_and_motion": "Si 52%, N 35%"}, {"frequency_cm-1": 317, "symmetry": "A1", "area_percent_of_strongest": 8, "kinetic_energy_and_motion": "Li 92%"}, {"frequency_cm-1": 323, "symmetry": "B2", "area_percent_of_strongest": "<1", "kinetic_energy_and_motion": "N 69%, Li 29%"}, {"frequency_cm-1": 355, "symmetry": "A1", "area_percent_of_strongest": 100, "kinetic_energy_and_motion": "N 88%"}, {"frequency_cm-1": 371, "symmetry": "B2", "area_percent_of_strongest": 2, "kinetic_energy_and_motion": "Li 79%"}, {"frequency_cm-1": 380, "symmetry": "A2", "area_percent_of_strongest": 9, "kinetic_energy_and_motion": "Li 85%"}, {"frequency_cm-1": 389, "symmetry": "B1", "area_percent_of_strongest": 2, "kinetic_energy_and_motion": "Li 90%"}, {"frequency_cm-1": 402, "symmetry": "B2", "area_percent_of_strongest": "<1", "kinetic_energy_and_motion": "Li 47%, N 31%, Si 22%"}, {"frequency_cm-1": 433, "symmetry": "B1", "area_percent_of_strongest": 1, "kinetic_energy_and_motion": "Si 81%, N 19%"}, {"frequency_cm-1": 436, "symmetry": "A2", "area_percent_of_strongest": "<1", "kinetic_energy_and_motion": "Si 62%, N 38%"}, {"frequency_cm-1": 439, "symmetry": "A1", "area_percent_of_strongest": 4, "kinetic_energy_and_motion": "Li 64%, N 34%"}, {"frequency_cm-1": 446, "symmetry": "A1", "area_percent_of_strongest": 4, "kinetic_energy_and_motion": "N 52%, Li 28%, Si 19%"}, {"frequency_cm-1": 448, "symmetry": "A2", "area_percent_of_strongest": "<1", "kinetic_energy_and_motion": "Si 60%, N 39%"}, {"frequency_cm-1": 458, "symmetry": "B2", "area_percent_of_strongest": 1, "kinetic_energy_and_motion": "N 73%, Si 26%"}, {"frequency_cm-1": 492, "symmetry": "B2", "area_percent_of_strongest": 1, "kinetic_energy_and_motion": "N 54%, Li 34%"}, {"frequency_cm-1": 554, "symmetry": "A1", "area_percent_of_strongest": 2, "kinetic_energy_and_motion": "Si 50%, N 49%"}, {"frequency_cm-1": 558, "symmetry": "B1", "area_percent_of_strongest": "<1", "kinetic_energy_and_motion": "N 69%, Si 28%"}, {"frequency_cm-1": 603, "symmetry": "A2", "area_percent_of_strongest": "<1", "kinetic_energy_and_motion": "Si 74%, N 26%"}, {"frequency_cm-1": 608, "symmetry": "B1", "area_percent_of_strongest": 1, "kinetic_energy_and_motion": "Si 90%"}, {"frequency_cm-1": 684, "symmetry": "B2", "area_percent_of_strongest": "<1", "kinetic_energy_and_motion": "Si 88%"}, {"frequency_cm-1": 730, "symmetry": "B2", "area_percent_of_strongest": "<1", "kinetic_energy_and_motion": "Si 54%, N 46%"}, {"frequency_cm-1": 772, "symmetry": "A1", "area_percent_of_strongest": 45, "kinetic_energy_and_motion": "Si 65%, N 35%; stretches Si–N"}, {"frequency_cm-1": 813, "symmetry": "A1", "area_percent_of_strongest": 8, "kinetic_energy_and_motion": "N 69%, Si 31%; stretches Si–N"}, {"frequency_cm-1": 836, "symmetry": "B1", "area_percent_of_strongest": "<1", "kinetic_energy_and_motion": "N 81%, Si 19%; stretches Si–N"}, {"frequency_cm-1": 845, "symmetry": "A2", "area_percent_of_strongest": 2, "kinetic_energy_and_motion": "N 87%; stretches Si–N"}, {"frequency_cm-1": 850, "symmetry": "B2", "area_percent_of_strongest": "<1", "kinetic_energy_and_motion": "N 74%, Si 26%; stretches Si–N"}, {"frequency_cm-1": 872, "symmetry": "A1", "area_percent_of_strongest": 4, "kinetic_energy_and_motion": "N 84%, Si 16%; stretches Si–N"}, {"frequency_cm-1": 911, "symmetry": "A2", "area_percent_of_strongest": 2, "kinetic_energy_and_motion": "N 86%; stretches Si–N"}, {"frequency_cm-1": 915, "symmetry": "B2", "area_percent_of_strongest": 1, "kinetic_energy_and_motion": "N 89%; stretches Si–N"}, {"frequency_cm-1": 920, "symmetry": "B1", "area_percent_of_strongest": 3, "kinetic_energy_and_motion": "N 88%; stretches Si–N"}, {"frequency_cm-1": 1078, "symmetry": "B1", "area_percent_of_strongest": "<1", "kinetic_energy_and_motion": "N 84%, Si 16%; stretches Si–N"}, {"frequency_cm-1": 1079, "symmetry": "A2", "area_percent_of_strongest": 3, "kinetic_energy_and_motion": "N 83%, Si 16%; stretches Si–N"}], "optical_modes_by_where_symmetry_allows_them": {"Raman": "8A2", "Raman and infrared": "9A1 + 7B1 + 9B2"}, "mean_electronic_permittivity": 4.02}, "ground_state": {"method": "r²SCAN", "program": "dft", "energy_above_hull_meV_per_atom": 0, "magnetic_order": "none"}, "notes_on_the_results": {"notes": ["In the vibration at 355 cm⁻¹, with the largest move of an atom taken as 0.1 Å, the first-order changes of length include +0.01 to +0.03 Å for Si–N (1.68 to 1.76 Å long, and changing most at 1.76) and −0.11 to −0.03 Å for Li–N (2.06 to 2.20 Å long, and changing most at 2.20).", "For the three strongest lines, the sites with at least 15% of the kinetic energy are: N2 (56%) and N1 (32%) in the A1 line at 355 cm⁻¹; Si (65%) and N1 (30%) in the A1 line at 772 cm⁻¹; Li (85%) in the A2 line at 380 cm⁻¹. An element's sites are numbered in the structure's order.", "Polar modes are given at their transverse frequencies, with only the Raman area that is scattered within about 15 cm⁻¹ of those. Their longitudinal and oblique waves scatter at other frequencies, up to 1224 cm⁻¹, and are left out of the lines, the total and the shares."]}, "run_times": {"this_property": ["r²SCAN DFPT Γ-point phonons, permittivity and Born charges with their ground state (12 atoms, 96 k-points, further k-points of its own for the field's response): 46 s on 4 vCPUs (Intel Xeon 6975P-C).", "r²SCAN DFPT Raman tensors and χ⁽²⁾ with their ground state (12 atoms, 36 k-points, 150-point k-mesh for the density and further k-points of its own for the field's response): 34 s on 16 vCPUs (AMD EPYC).", "Together these used 12 vCPU-minutes."]}}